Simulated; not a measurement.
{"formula": "Sm2O2(CN2)", "space_group": "P-3m1", "property": "infrared spectrum", "method": {"name": "r²SCAN, from the harmonic vibrations at Γ and the Born charges", "program": "our DFT code", "known_error": "In our tests of r²SCAN on 200 measured infrared and Raman lines of 41 crystals, half of the frequencies were within 1.6% and nine in ten within 7%, soft ones worst, but no intensity was compared with a measurement; none of those tests used our PAW files with 4f in the core."}, "notes": ["By symmetry, the optical modes are 3A1g + 3Eg, seen in Raman spectra alone; and 3A2u + 3Eu, seen in infrared spectra alone.", "Only a few kinds of bond are examined in naming a mode's motion, so it may also stretch others.", "The lines are at their harmonic, transverse frequencies. Stability away from Γ wasn't calculated. Intensities are areas, averaged over directions and for a mole of the formula as it's written. A relative one has the largest as 100, and is null where symmetry forbids the line. Brackets give the direction of the field that is absorbed. Only the main shares of the kinetic energy are given.", "The remaining notes are on the crystal's structure and ground state.", "Sm is calculated as trivalent, with its 4f electrons held in the core, so their moment and levels are left out. Its PAW file is pslibrary's, regenerated with an added f projector that was set by agreement with VASP.", "Sm's empty 4f level may really lie below the conduction band, and narrow the gap.", "The gap in r²SCAN is usually too narrow, unless a real 4f level lies inside it."], "values": {"infrared_active_lines": 6, "strongest_line_cm-1": 2117, "its_intensity_km_per_mol": 3961, "total_intensity_km_per_mol": 7885, "highest_polar_longitudinal_frequency_cm-1": 2214, "lines": [{"frequency_cm-1": 94, "symmetry": "Eg", "relative_intensity": null, "raman_active": true, "kinetic_energy": "Sm 89%"}, {"frequency_cm-1": 194, "symmetry": "Eu (⊥ c)", "relative_intensity": 18, "raman_active": false, "kinetic_energy": "N 58%, C 28%", "motion": "shifts CN₂ groups"}, {"frequency_cm-1": 200, "symmetry": "A1g", "relative_intensity": null, "raman_active": true, "kinetic_energy": "Sm 99%"}, {"frequency_cm-1": 213, "symmetry": "Eg", "relative_intensity": null, "raman_active": true, "kinetic_energy": "N 90%", "motion": "turns CN₂ groups"}, {"frequency_cm-1": 248, "symmetry": "A2u (∥ c)", "relative_intensity": 16, "raman_active": false, "kinetic_energy": "N 58%, C 22%, Sm 16%", "motion": "shifts CN₂ groups"}, {"frequency_cm-1": 403, "symmetry": "Eu (⊥ c)", "relative_intensity": 41, "raman_active": false, "kinetic_energy": "O 91%", "motion": "stretches Sm–O"}, {"frequency_cm-1": 445, "symmetry": "A2u (∥ c)", "relative_intensity": 22, "raman_active": false, "kinetic_energy": "O 87%", "motion": "stretches Sm–O"}, {"frequency_cm-1": 456, "symmetry": "A1g", "relative_intensity": null, "raman_active": true, "kinetic_energy": "O 99%", "motion": "stretches Sm–O"}, {"frequency_cm-1": 461, "symmetry": "Eg", "relative_intensity": null, "raman_active": true, "kinetic_energy": "O 96%", "motion": "stretches Sm–O"}, {"frequency_cm-1": 653, "symmetry": "Eu (⊥ c)", "relative_intensity": 2, "raman_active": false, "kinetic_energy": "C 68%, N 32%", "motion": "bends CN₂ groups"}, {"frequency_cm-1": 1321, "symmetry": "A1g", "relative_intensity": null, "raman_active": true, "kinetic_energy": "N 100%", "motion": "stretches C–N symmetrically"}, {"frequency_cm-1": 2117, "symmetry": "A2u (∥ c)", "relative_intensity": 100, "raman_active": false, "kinetic_energy": "C 70%, N 29%", "motion": "stretches C–N antisymmetrically"}]}, "structure": {"cell": {"a": 3.828, "c": 8.269}, "sites": [["Sm", "2d", "1/3", "2/3", 0.3207], ["C", "1a", 0, 0, 0], ["O", "2d", "1/3", "2/3", 0.6031], ["N", "2c", 0, 0, 0.1485]], "relaxed_in": "r²SCAN", "starting_structure": "a calculated one from the Materials Project"}, "ground_state": {"method": "r²SCAN", "program": "our DFT code", "energy_above_hull_meV_per_atom": 0, "magnetic_order_without_4f_moments": "none"}, "notes_on_the_results": {"notes": ["The Born charges, as means over directions and each element's atoms, are 3.93 for Sm, 1.60 for C, −2.62 for O and −2.11 for N. A line's dipole needn't follow from the mean Born charges, since their principal values run from −0.21 to 5.23 for C and from −3.93 to −1.20 for N."]}, "run_times": {"this_property": ["Our DFT code, r²SCAN DFPT Γ-point phonons, permittivity and Born charges with their ground state (7 atoms, 108 k-points, 144-point k-mesh for the field's response in a reduced basis, 400-point k-mesh for the sum of the electric susceptibility): 2.1 min on 4 vCPUs (AMD EPYC)."]}}